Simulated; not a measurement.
{"formula": "LiCd2CrF8", "space_group": "Cmmm", "property": "refractive index and optical absorption", "method": {"name": "r²SCAN+U by independent particles, moved to HSE06's gap, without excitons, local fields, phonons or spin–orbit coupling", "program": "dft", "known_error": "We have no test on magnets, and in our tests on 54 other crystals with direct gaps over 1.2 eV, it missed the refractive index measured below the gap by 3% on average."}, "notes": ["In a magnet one shift for all transitions is crude, and those within an ion's own shell, which colour many such crystals, are missing.", "The onsets share the error of HSE06's gap. In our tests on 44 magnetic insulators of 3d metals, HSE06 missed the measured gap, mostly an edge of absorption, by 0.7 eV on average, and was usually too wide.", "Coordinates of k are in the reciprocal axes of the conventional cell.", "The remaining notes are on the crystal's structure and ground state.", "In our tests on five chlorides and bromides, the gap in r²SCAN with a U was up to 1.5 eV too narrow. We have tested no fluoride, whose gap may be several eV too narrow.", "r²SCAN+U can choose the wrong magnetic order, or give one to a crystal that really has none."], "caution": "The crystal's structure or ground state is in some doubt; see the notes after the results.", "values": {"refractive_index_at_long_wavelengths": 1.52, "electronic_permittivity": 2.3, "refractive_index_at_589_nm": 1.53, "refractive_index_at_589_nm_by_polarisation": {"along a": 1.51, "along b": 1.52, "along c": 1.54}, "birefringence_at_long_wavelengths": 0.031, "birefringence_at_589_nm": 0.032, "abbe_number": 67, "onset_of_direct_absorption_at_1_per_μm_eV": 5.73, "onset_above_band_gap_eV": 0.46, "onset_of_direct_absorption_at_10_per_μm_eV": 7.45, "direct_absorption_at_589_nm_per_μm": 0, "efficiency_of_an_ideal_solar_cell_0.5_μm_thick_by_direct_absorption_percent": 0.0}, "structure": {"cell": {"a": 6.697, "b": 6.961, "c": 6.739}, "sites": [["Li", "2a", 0, 0, 0], ["Cd", "4l", 0, 0.5, 0.2426], ["Cr", "2d", 0, 0, 0.5], ["F", "4g", 0.2822, 0, 0], ["F", "4h", 0.2861, 0, 0.5], ["F", "8n", 0, 0.1824, 0.2866]], "relaxed_in": "r²SCAN+U (U = 1 eV on Cr)", "starting_structure": "a calculated one from the Alexandria database"}, "ground_state": {"method": "r²SCAN+U", "program": "dft", "energy_above_hull_meV_per_atom": 48, "magnetic_order": "ferromagnetic", "kind_of_order_is_decided_in_this_method": false}, "notes_on_the_results": {"notes": ["Every transition is moved up by 1.66 eV, which makes the least direct gap 5.33 eV, as in HSE06. The band gap in HSE06 is 5.27 eV, and without phonons nothing is absorbed between the two.", "The transition across r²SCAN+U's least direct gap, at the zone-boundary point k = (0, 1, 0), is forbidden or nearly so: its Kane energy 2|p|²/m is under 0.01 eV. The first transition at that point whose mean Kane energy is 1 eV or more lies 2.58 eV higher.", "Direct absorption that is under 1 per μm, but can still matter in a thick piece, begins at the least direct gap of 5.33 eV.", "Some polarisation reaches 1 per μm at 5.68 eV, and at 5.88 eV all of them do, a spread of 0.20 eV. By axis, it is first reached at 5.72 eV along a, 5.68 eV along b and 5.88 eV along c.", "Up to 12 eV, the mean ε₂, smoothed by 0.1 eV, has peaks of 2.5 at 9.8 eV and 1.4 at 11.2 eV.", "The remaining notes are on the crystal's structure and ground state.", "The magnetic order is undecided, since the lowest states are too close to rank with confidence.", "The gap depends on the order: in r²SCAN+U and on the same k-points, another state, with opposed spins and no net moment, has a gap that is 0.07 eV wider."]}, "run_times": {"this_property": ["HSE06 single point with band energies (12 atoms, 32 k-points, bands at 1 k-point, spin-polarised): 22 s on 16 vCPUs (AMD EPYC).", "r²SCAN+U single point with independent-particle optics (12 atoms, 256 k-points, 98 bands, k·p interpolation between the k-points, spin-polarised): 77 s on 4 vCPUs (AMD EPYC).", "r²SCAN+U single point with independent-particle optics (12 atoms, 256 k-points, 1 k-point for the optics, 26 empty bands, spin-polarised): 43 s on 4 vCPUs (AMD EPYC).", "Together these used 14 vCPU-minutes."]}}